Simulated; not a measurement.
{"formula": "CsKCd2BiSb", "space_group": "P3m1", "property": "Mössbauer parameters", "of": {"nucleus": "121Sb"}, "method": {"name": "r²SCAN+rVV10", "program": "dft", "known_error": "In our tests its isomer shifts missed 16 measured ones by 0.5 mm/s on average, and its quadrupole couplings missed 83 measured ones of various elements, three of them Sb's, by 10% in the median."}, "notes": ["The parameters are for atoms at rest. Velocities are for the γ ray of 37.13 keV. The coupling is eQVzz, for the ground level's tabulated quadrupole moment Q of −543 mb (Stone, IAEA, INDC(NDS)-0833, 2021).", "The isomer shift is against InSb, from the density at the nucleus by a straight line that is fitted to the measured shifts of 16 sites. In our tests that line put InSb itself at +0.47 mm/s, and not at zero. How well it ranks similar crystals hasn't been tested.", "Spin–orbit coupling is left out, which can move the gradients at and beside Bi and Sb. In our tests it moved some heavy elements' by next to nothing, and Bi's in Bi₂Se₃ by over half.", "The remaining notes are on the crystal's structure and ground state.", "The ground state's two gaps alone don't show whether spin–orbit coupling has inverted the bands."], "caution": "The crystal's structure or ground state is in some doubt; see the notes after the results.", "structure": {"cell": {"a": 4.899, "c": 10.833}, "sites": [["Cs", "1a", 0, 0, 0], ["K", "1a", 0, 0, 0.4946], ["Cd", "1b", "1/3", "2/3", 0.2743], ["Cd", "1c", "2/3", "1/3", 0.7122], ["Bi", "1b", "1/3", "2/3", 0.7346], ["Sb", "1c", "2/3", "1/3", 0.2664]], "relaxed_in": "r²SCAN+rVV10", "starting_structure": "a calculated one from the Open Quantum Materials Database"}, "values": {"sites": {"Sb": {"isomer_shift_mm_per_s": 0.76, "quadrupole_coupling_mm_per_s": 9.39, "Vzz_1e21_V_per_m2": -21.4, "asymmetry": 0, "Vzz_axis": "along c"}}}, "ground_state": {"method": "r²SCAN+rVV10", "program": "dft", "energy_above_hull_meV_per_atom": 33, "magnetic_order": "none"}, "notes_on_the_results": {"notes": ["By Löwdin's projections, Sb's valence shell holds 1.75 s and 4.43 p electrons, of which the p orbital along the axis of Vzz holds 1.62 electrons, and the two across it 1.41 each on average. These counts move charge from anions to cations, so they compare only between sites with like neighbours, and to about 0.03 electron. In our tests such counts followed large changes of a gradient, but not always those of about 10%. In a few test crystals an s electron was worth about −19 mm/s of shift, and a p electron +1.", "The remaining notes are on the crystal's structure and ground state.", "The ground state's bands, in r²SCAN+rVV10, touch or overlap only slightly, and that functional can close a real gap."]}, "run_times": {"this_property": ["r²SCAN+rVV10 single point with electric field gradients, 2 runs (6 atoms): 10 s (882 k-points) and 21 s (1,944 k-points) on 16 vCPUs (Intel Xeon).", "r²SCAN+rVV10 single point (6 atoms, 500 k-points): 42 s on 4 vCPUs (Intel Xeon).", "Together these used 11 vCPU-minutes."]}}